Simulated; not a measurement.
{"formula": "C18H12Lu2O14", "space_group": "P-1", "property": "point defect", "of": {"defect": "O vacancy", "site": ["O", "2i", 0.3583, 0.5502, 0.3346]}, "method": {"name": "DD-RSH-CAM supercell at one k-point, with the atoms held where r²SCAN+rVV10 left them after a search in PBEsol, and corrected for its size", "program": "VASP 6.6.1, with our DFT code for the band gap and the permittivities, and pydefect 0.10.1 for the correction", "known_error": "Seven anion vacancies' levels were 0.2 eV from measured ones on average."}, "notes": ["VASP then ran DD-RSH-CAM on four of the defect's structures and on the perfect cell, with the atoms held. Those are the states that were stable in r²SCAN or might become so, and the hybrid hasn't tested any other charge. The valence-band top is the perfect cell's highest level, moved by r²SCAN's step from its k-point to the true top, and the gap of 5.9 eV is DD-RSH-CAM's by our DFT code. DD-RSH-CAM's share of exact exchange falls from 100% at short range to 35% at long range, which is the inverse of the crystal's electronic permittivity, and is half way between at 0.4 Å.", "Only the nearest neighbours are listed, so longer bonds may be left out.", "In our tests on nine oxides of Zn, Cd or main-group metals, DD-RSH-CAM's gap was always wider than the measured one, by 0.7 eV on average. So this gap may be too wide, and levels may lie nearer one edge or both than is given.", "The remaining notes are on the crystal's structure and ground state.", "The gap in r²SCAN+rVV10 is typically 20 to 30% too narrow, by our tests."], "caution": "Some of these results are doubtful; see the notes after them.", "structure": {"cell": {"a": 6.957, "b": 7.426, "c": 10.077, "alpha": 74.88, "beta": 71.67, "gamma": 87.99}, "sites": [["Lu", "2i", 0.1886, 0.2836, 0.4863], ["H", "2i", 0.228, 0.4101, 0.1489], ["H", "2i", 0.182, 0.8046, 0.0889], ["H", "2i", 0.3398, 0.3887, 0.8959], ["H", "2i", 0.276, 0.6606, 0.332], ["H", "2i", 0.4314, 0.8085, 0.8497], ["H", "2i", 0.4937, 0.5859, 0.333], ["C", "2i", 0.0639, 0.4905, 0.8565], ["C", "2i", 0.126, 0.4659, 0.7077], ["C", "2i", 0.1281, 0.4477, 0.0839], ["C", "2i", 0.1913, 0.4373, 0.9415], ["C", "2i", 0.212, 0.9886, 0.2794], ["C", "2i", 0.3222, 0.8888, 0.0496], ["C", "2i", 0.3602, 0.997, 0.1339], ["C", "2i", 0.4176, 0.9285, 0.5575], ["C", "2i", 0.4613, 0.8909, 0.9161], ["O", "2i", 0.0317, 0.5374, 0.6193], ["O", "2i", 0.1117, 0.8344, 0.3485], ["O", "2i", 0.198, 0.1291, 0.3273], ["O", "2i", 0.2471, 0.9887, 0.6062], ["O", "2i", 0.2672, 0.357, 0.6723], ["O", "2i", 0.3583, 0.5502, 0.3346], ["O", "2i", 0.4707, 0.7638, 0.5921]], "relaxed_in": "r²SCAN+rVV10", "starting_structure": "a measured one from the Crystallography Open Database"}, "values": {"host_band_gap_eV": 5.89, "stable_charges": [2, 0], "further_charges_may_be_stable": true, "transition_levels": [{"charges": "+2/0", "above_valence_band_eV": 2.78, "below_conduction_band_eV": 3.11}]}, "ground_state": {"method": "r²SCAN+rVV10", "program": "our DFT code", "energy_above_hull_meV_per_atom": 130, "magnetic_order": "none"}, "notes_on_the_results": {"notes": ["Charges from +2 to −2 were calculated, in a supercell of 92 atoms whose images lie 10.0 Å apart. There, at one mean-value k-point, away from Γ, VASP relaxed 17 defect structures with PBEsol, and then, with r²SCAN+rVV10, the best at each charge that the defect held. A relaxation stops, often at its first step in the second functional, once it is predicted to gain under 4 meV more in the first or 8 meV in the second, and that gain is counted. One that runs out of steps may have up to 50 meV left. The size correction (after Kumagai and Oba) uses a static permittivity of 4.1 to 5.9 by axis. Of three sites it is on the one that is lowest at a charge of 0, by 1.32 and 1.35 eV in PBEsol. Its other charges were started only there, and on another site its levels may differ. Of the seven sites that O has, only three were calculated.", "A charge of −1 isn't counted, since its last carriers may belong to the host, and stay near the defect only in so small a cell. But it may be a real state of the defect.", "As the Fermi level rises through the gap, the defect's charge seems to go from +2 to 0, then −1. (+2/0) lies 2.78 eV above the valence-band top and 3.11 eV below the conduction-band bottom. It takes more than one electron at once (negative U), and there the charge +1 lies 1.02 eV higher. (0/−1) isn't settled, and came out 5.29 eV above the valence-band top and 0.60 eV below the conduction-band bottom.", "Counting from the valence-band top, the study from r²SCAN+rVV10's energies, in HSE06's gap of 4.3 eV, has (+2/0) at 1.69 eV. That puts (+2/0) 2.63 eV below HSE06's conduction-band bottom.", "At a charge of 0, its 2 nearest H (at first 0.98 Å away) move about 0.55 Å inwards, and two H have formed a bond of 0.74 Å. At a charge of −1, with one unpaired electron and 84% of the atoms' spin on four C and four O, its 2 nearest H (at first 0.98 Å away) move about 0.5 Å inwards, and two H have formed a bond of 0.74 Å. At a charge of +2, one H atom nearby moves 1.6 Å away from the site, and then has 1 O at 0.97 Å, while one other H atom moves 1.0 Å away from the site, and 4 atoms have between them formed 2 H–O bonds of 0.97 to 1.01 Å.", "At a charge of +2, DD-RSH-CAM leaves a force of 1.7 eV/Å, net of any in the perfect cell, on an atom, so that state might gain up to some tenths of an eV by relaxing."]}, "run_times": {"this_property": ["Our DFT code, r²SCAN DFPT permittivity and Born charges with their ground state (46 atoms, 24 k-points, further k-points of its own for the field's response): 66 s on 16 vCPUs (Intel Xeon).", "Our DFT code, RPA@r²SCAN dielectric matrix at one q-point with its ground state (46 atoms, 2 k-points, 1,988 empty bands, 150 eV screening cutoff): 2.2 min on 16 vCPUs (Intel Xeon).", "Our DFT code, DD-RSH-CAM single point (46 atoms, 12 k-points): 5.5 min on 16 vCPUs (Intel Xeon).", "Our DFT code, DD-RSH-CAM's screened stand-in single point with band energies (46 atoms, 12 k-points, bands at 3 k-points): 5.7 min on 16 vCPUs (Intel Xeon).", "Our DFT code, r²SCAN single point, 2 runs (46 atoms): 8 s (24 k-points) and 24 s (100 k-points) on 16 vCPUs (AMD EPYC).", "Our DFT code, r²SCAN single point with band energies, 3 runs (46 atoms, 24 k-points): from 16 s (bands at 15 k-points) to 28 s (bands at 108 k-points) on 16 vCPUs, summing to 61 s.", "Our DFT code, HSE06 single point with band energies (46 atoms, 12 k-points, bands at 3 k-points): 2.6 min on 16 vCPUs (AMD EPYC).", "Our DFT code, r²SCAN single point with band energies (46 atoms, 48 k-points, bands at 4 k-points): 8 s on 16 vCPUs (AMD EPYC).", "Our DFT code, r²SCAN DFPT Γ-point phonons, permittivity and Born charges with their ground state (46 atoms, 24 k-points, further k-points of its own for the field's response): 4.3 min on 16 vCPUs (Intel Xeon).", "pydefect, finite-size charge corrections, 17 runs: 2 to 3 s each on 4 vCPUs (Intel Xeon), summing to 36 s.", "Its runs, timed or not, include those on the perfect crystal, and the semilocal search for the defect's structures."]}}